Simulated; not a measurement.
{"subject": "Diffusion of Ag along the coincidence interface of Ru(0001) with β-Si3N4(0001)", "series": ["Solutes and the host's own atoms diffusing along the coincidence interface of Ru(0001) with β-Si3N4(0001), in which the moving element changes", "Diffusion of Ag along interfaces of Ru (hcp), in which the liner or cap changes"], "method": "Plane-wave PAW r²SCAN, at a cutoff of 510 eV, with no spin–orbit coupling, zero-point energy, tunnelling or entropy. The periodic cell has 318 sites and one defect, 13.5 Å from its images. Its size is fixed, as are the atoms at its second interface, 12.5 Å away. The perfect crystal's cell has 96 sites, and meshes that are about as dense. A learned potential proposed the defect's forms and the hops between them, some of several atoms at once, from 4.5 Å into the Ru, where heights are negative, to 1.0 Å beyond the interface. The guest wasn't tried on the sites of the Si3N4 or inside that, where it may lie lower. An optimiser of ours then relaxed on r²SCAN's forces the forms that might be lowest, and the forms and saddles of the lowest routes, aiming at 0.03 eV/Å, on 2 k-points and with a Gaussian smearing of 0.25 eV. Those runs had no spin. It passed by those of the host's hops that the potential, corrected by the case's DFT results, put about 0.3 eV or more under their route's top. Hops in which atoms pass from site to site in a ring round the cell were left out. Each relaxed hop was traced from end to end, in steps that move no atom by more than about 1 Å, so a short one may have no points but its ends and its top. No frequencies were calculated. Each energy is a single point on 16 k-points, with a search for lower electronic states, extrapolated from a smearing of 0.15 eV. There the program solves a few k-points and interpolates to the rest, and the search's trials take a coarser mesh. The other methods are such single points on r²SCAN's deciding structures, on 16 k-points, scaled to their own volume of Ru: PBEsol (480 eV, lengths × 0.9954) and RPBE (480 eV, lengths × 1.0116). Lengths, charges and moments are r²SCAN's. A route is a chain of hops that carries Ag on without end, at least partly along the named direction, and its migration barrier is its highest point over that defect's lowest form. A guest and its vacancy or extra atom travel together, within about half the cell's width, so routes on which they part are left out. Each activation energy counts from the lowest state in its own cell, so where the interface binds the mover it can have a higher one than the crystal and still carry more. An activation energy adds the cost of forming that defect from the lowest state of Ag in the same cell, with the host's atoms taken from or given to the perfect crystal.", "known_errors": "In random cases without a gap, a second search, twice as hard and on another potential, changed the easiest direction's value by 0.03 eV on average (2% of the mean value), and by over 0.1 eV in 4 of 32, and the other direction's by 0.02 eV on average (1% of the mean value), and by over 0.1 eV in 3 of 32. In tests, mostly of metals' grain boundaries, a new search in a cell of about twice the area changed the easiest direction's value by 0.15 eV on average (8% of the mean value), and by over 0.1 eV in 7 of 12, and the other direction's by 0.13 eV on average (6% of the mean value), and by over 0.1 eV in 3 of 11. One ordered boundary or interface at 0 K isn't a real one, which is more disordered and has many routes.", "lab_check": "This sort missed its lab check, of activation energies along wires' interfaces. Differences between liners or caps were off by 0.39 eV, or 128% of their measured size. Real liners and caps are often amorphous, and ours are crystals.", "clean_interface": {"method": "r²SCAN", "surface_cells_of_wire_and_partner": [25, 3], "angle_between_their_shortest_lattice_vectors_deg": 30.0, "wire_strain_percent": 0, "partner_principal_strains_percent": [2.6, 2.6], "wire_thickness_A": 12.5, "partner_thickness_A": 12.0, "wire_atoms_in_a_full_layer": 25, "wire_atoms_added_at_the_interface": 0, "wires_outer_layers": [{"atoms": 25, "spacing_from_the_partners_first_layer_A": 2.01}], "pairs_across_the_interface": {"Ru-N": {"shortest_A": 2.09, "within_2.6_A": {"pairs_per_nm2": 11.4, "mean_A": 2.26}}, "Ru-Si": {"shortest_A": 2.3, "within_3.08_A": {"pairs_per_nm2": 17.1, "mean_A": 2.69}}}, "work_of_separation_J_m2": 2.63, "work_of_parting_one_layer_within_the_wire_J_m2": 5.14, "found_by": "learned potentials' searches over translations and the number of the wire's atoms, with the lowest forms relaxed in r²SCAN. The orientation and termination were chosen, and the interface was kept sharp."}, "in_the_perfect_crystal": [{"defect": "Ag on a site", "searched": {"PET-MAD": {"starts": 5, "forms": 1}, "r²SCAN": {"forms": 1}}, "forms": [{"form": "A", "Ag": {"neighbours_A": {"Ru": [2.69, 2.7, 2.7, 2.7, 2.7, 2.7, 2.74, 2.74, 2.74, 2.74, 2.74, 2.74]}, "next_atom_beyond_those_A": 3.77, "Voronoi_volume_A3": 14.2, "from_the_nearest_Ru_site_A": 0.0, "Bader_charge_e": -0.11}, "over_the_lowest_form_eV": {"r²SCAN": 0.0}}], "lowest_form_over_the_lowest_state_of_Ag_here_eV": {"r²SCAN": 0.0, "PBEsol": 0.0, "RPBE": 0.0}}, {"defect": "Ag in place of Ru, with one Ru vacancy", "searched": {"PET-MAD": {"starts": 40, "forms": 11, "paths": 35}, "r²SCAN": {"forms": 4, "paths": 3, "further_tops_looked_at": 1}}, "forms": [{"form": "A", "Ag": {"neighbours_A": {"Ru": [2.65, 2.66, 2.69, 2.69, 2.72, 2.74, 2.74, 2.76, 2.77, 2.78, 2.78]}, "next_atom_beyond_those_A": 3.7, "Voronoi_volume_A3": 15.6, "from_the_nearest_Ru_site_A": 0.11, "Bader_charge_e": -0.11}, "emptiest_Ru_site_before_it_was_emptied": {"neighbours_A": {"Ru": [2.64, 2.64, 2.64, 2.64, 2.64, 2.64, 2.7, 2.7, 2.7, 2.7, 2.7, 2.7]}, "next_atom_beyond_those_A": 3.78, "Voronoi_volume_A3": 13.5}, "nearest_atom_to_that_site_now_A": 2.54, "Ag_to_that_A": 2.54, "over_the_lowest_form_eV": {"r²SCAN": 0.0}}, {"form": "B", "Ag": {"neighbours_A": {"Ru": [2.67, 2.67, 2.69, 2.69, 2.7, 2.71, 2.73, 2.73, 2.77, 2.78, 2.86]}, "next_atom_beyond_those_A": 3.69, "Voronoi_volume_A3": 15.5, "from_the_nearest_Ru_site_A": 0.09, "Bader_charge_e": -0.12}, "emptiest_Ru_site_before_it_was_emptied": {"neighbours_A": {"Ru": [2.64, 2.64, 2.64, 2.64, 2.64, 2.64, 2.7, 2.7, 2.7, 2.7, 2.7, 2.7]}, "next_atom_beyond_those_A": 3.78, "Voronoi_volume_A3": 13.5}, "nearest_atom_to_that_site_now_A": 2.61, "Ag_to_that_A": 2.61, "over_the_lowest_form_eV": {"r²SCAN": 0.02}}, {"form": "C", "Ag": {"neighbours_A": {"Ru": [2.69, 2.69, 2.7, 2.7, 2.7, 2.7, 2.74, 2.74, 2.74, 2.74, 2.75, 2.75]}, "next_atom_beyond_those_A": 3.77, "Voronoi_volume_A3": 14.2, "from_the_nearest_Ru_site_A": 0.0, "Bader_charge_e": -0.11}, "emptiest_Ru_site_before_it_was_emptied": {"neighbours_A": {"Ru": [2.64, 2.64, 2.64, 2.64, 2.64, 2.64, 2.7, 2.7, 2.7, 2.7, 2.7, 2.7]}, "next_atom_beyond_those_A": 3.78, "Voronoi_volume_A3": 13.5}, "nearest_atom_to_that_site_now_A": 2.61, "Ag_to_that_A": 4.68, "over_the_lowest_form_eV": {"r²SCAN": 0.35}}], "lowest_form_over_the_lowest_state_of_Ag_here_eV": {"r²SCAN": 2.43, "PBEsol": 2.66, "RPBE": 2.28}, "main_hops": [{"hop": 1, "between_forms": ["B", "B"], "atoms_that_move_A": [["Ag", 2.52]], "Ag_at_the_top": {"neighbours_A": {"Ru": [2.46, 2.51, 2.51, 2.6, 2.87, 2.87, 2.88, 2.88]}, "next_atom_beyond_those_A": 3.48, "Voronoi_volume_A3": 17.5, "Bader_charge_e": -0.04}, "top_over_its_two_ends_eV": {"r²SCAN": [1.4, 1.4]}, "top_over_the_lowest_form_eV": {"r²SCAN": 1.42}}, {"hop": 2, "between_forms": ["B", "B"], "atoms_that_move_A": [["Ru", 2.76]], "Ru_at_the_top": {"neighbours_A": {"Ru": [2.35, 2.47, 2.47, 2.79, 2.8, 2.8, 2.8], "Ag": [2.6]}, "next_atom_beyond_those_A": 3.45, "Voronoi_volume_A3": 16.8, "Bader_charge_e": 0.1}, "top_over_its_two_ends_eV": {"r²SCAN": [2.23, 2.23]}, "top_over_the_lowest_form_eV": {"r²SCAN": 2.25}}, {"hop": 3, "between_forms": ["B", "C"], "atoms_that_move_A": [["Ru", 2.63]], "Ru_at_the_top": {"neighbours_A": {"Ru": [2.4, 2.44, 2.44, 2.54, 2.8, 2.8, 2.83, 2.83]}, "next_atom_beyond_those_A": 3.46, "Voronoi_volume_A3": 16.8, "Bader_charge_e": 0.08}, "top_over_its_two_ends_eV": {"r²SCAN": [2.34, 2.01]}, "top_over_the_lowest_form_eV": {"r²SCAN": 2.36}}], "lowest_route_in_any_direction": {"hops_in_a_repeat": 5, "repeat_A": 2.7, "highest_hop": 3, "migration_barrier_eV": {"r²SCAN": 2.36, "PBEsol": 2.45, "RPBE": 2.17}}}, {"defect": "Ag as an interstitial, or on a site beside an interstitial Ru atom", "not_calculated": "The learned potential put this defect's forms, and any routes that it found, over 1 eV above another's."}], "at_the_interface": [{"defect": "Ag on a site", "searched": {"PET-MAD": {"starts": 34, "forms": 18}, "r²SCAN": {"forms": 3}}, "forms": [{"form": "A", "Ag": {"height_A": -0.67, "neighbours_A": {"Ru": [2.68, 2.71, 2.77, 2.79, 2.79, 2.82, 2.85, 2.87, 2.91], "Si": [2.77], "N": [2.85, 2.9]}, "next_atom_beyond_those_A": 3.24, "Voronoi_volume_A3": 15.9, "from_the_nearest_Ru_site_A": 0.36, "Bader_charge_e": 0.03}, "over_the_lowest_form_eV": {"r²SCAN": 0.0}}], "lowest_form_over_the_lowest_state_of_Ag_here_eV": {"r²SCAN": 0.0, "PBEsol": 0.0, "RPBE": 0.0}}, {"defect": "Ag in place of Ru, with one Ru vacancy", "searched": {"PET-MAD": {"starts": 292, "forms": 266, "paths": 315}, "r²SCAN": {"forms": 17, "paths": 9, "further_tops_looked_at": 4}}, "forms": [{"form": "A", "Ag": {"height_A": -0.69, "neighbours_A": {"Ru": [2.69, 2.71, 2.78, 2.81, 2.85, 2.88, 2.88, 2.93], "N": [2.8, 2.9], "Si": [2.87]}, "next_atom_beyond_those_A": 3.27, "Voronoi_volume_A3": 17.8, "from_the_nearest_Ru_site_A": 0.34, "Bader_charge_e": 0.07}, "emptiest_Ru_site_before_it_was_emptied": {"height_A": -1.02, "neighbours_A": {"Ru": [2.55, 2.57, 2.61, 2.61, 2.61, 2.62, 2.68, 2.82, 2.85], "N": [3.03, 3.07], "Si": [3.04]}, "next_atom_beyond_those_A": 3.55, "Voronoi_volume_A3": 15.1}, "nearest_atom_to_that_site_now_A": 2.52, "Ag_to_that_A": 2.57, "over_the_lowest_form_eV": {"r²SCAN": 0.0}}, {"form": "B", "Ag": {"height_A": -0.7, "neighbours_A": {"Ru": [2.67, 2.73, 2.78, 2.83, 2.85, 2.86, 2.87, 2.89], "N": [2.81, 2.91], "Si": [2.87]}, "next_atom_beyond_those_A": 3.24, "Voronoi_volume_A3": 17.8, "from_the_nearest_Ru_site_A": 0.33, "Bader_charge_e": 0.07}, "emptiest_Ru_site_before_it_was_emptied": {"height_A": -1.02, "neighbours_A": {"Ru": [2.55, 2.57, 2.61, 2.61, 2.61, 2.62, 2.68, 2.82, 2.85], "N": [3.03, 3.07], "Si": [3.04]}, "next_atom_beyond_those_A": 3.55, "Voronoi_volume_A3": 15.1}, "nearest_atom_to_that_site_now_A": 2.53, "Ag_to_that_A": 2.62, "over_the_lowest_form_eV": {"r²SCAN": 0.01}}, {"form": "C", "Ag": {"height_A": -0.71, "neighbours_A": {"Si": [2.58], "Ru": [2.68, 2.72, 2.76, 2.79, 2.82, 2.83, 2.91, 2.94], "N": [2.9, 2.92]}, "next_atom_beyond_those_A": 3.25, "Voronoi_volume_A3": 16.6, "from_the_nearest_Ru_site_A": 0.38, "Bader_charge_e": -0.02}, "emptiest_Ru_site_before_it_was_emptied": {"height_A": -1.07, "neighbours_A": {"N": [2.23], "Si": [2.38], "Ru": [2.52, 2.59, 2.62, 2.65, 2.68, 2.7, 2.78, 2.82, 2.82]}, "next_atom_beyond_those_A": 3.02, "Voronoi_volume_A3": 13.0}, "nearest_atom_to_that_site_now_A": 2.16, "Ag_to_that_A": 2.62, "over_the_lowest_form_eV": {"r²SCAN": 0.09}}, {"form": "D", "Ag": {"height_A": -0.74, "neighbours_A": {"N": [2.13]}, "next_atom_beyond_those_A": 2.69, "Voronoi_volume_A3": 16.6, "from_the_nearest_Ru_site_A": 0.25, "Bader_charge_e": 0.14}, "emptiest_Ru_site_before_it_was_emptied": {"height_A": -0.96, "neighbours_A": {"N": [2.49], "Ru": [2.56, 2.62, 2.62, 2.63, 2.66, 2.68, 2.71, 2.82, 2.85], "Si": [2.62]}, "next_atom_beyond_those_A": 3.4, "Voronoi_volume_A3": 14.9}, "nearest_atom_to_that_site_now_A": 2.56, "Ag_to_that_A": 2.58, "over_the_lowest_form_eV": {"r²SCAN": 1.02}}, {"form": "E", "Ag": {"height_A": -0.74, "neighbours_A": {"N": [2.18]}, "next_atom_beyond_those_A": 2.7, "Voronoi_volume_A3": 16.8, "from_the_nearest_Ru_site_A": 0.29, "Bader_charge_e": 0.11}, "emptiest_Ru_site_before_it_was_emptied": {"height_A": -1.18, "neighbours_A": {"Si": [2.3], "Ru": [2.5, 2.52, 2.55, 2.63, 2.64, 2.65, 2.67, 2.69, 2.83]}, "next_atom_beyond_those_A": 3.07, "Voronoi_volume_A3": 13.3}, "nearest_atom_to_that_site_now_A": 2.21, "Ag_to_that_A": 2.65, "over_the_lowest_form_eV": {"r²SCAN": 1.46}}, {"form": "F", "Ag": {"height_A": -0.7, "neighbours_A": {"N": [2.23]}, "next_atom_beyond_those_A": 2.7, "Voronoi_volume_A3": 17.8, "from_the_nearest_Ru_site_A": 0.42, "Bader_charge_e": 0.13}, "emptiest_Ru_site_before_it_was_emptied": {"height_A": -0.98, "neighbours_A": {"N": [2.15], "Ru": [2.56, 2.62, 2.62, 2.63, 2.64, 2.69, 2.7, 2.82, 2.82]}, "next_atom_beyond_those_A": 3.19, "Voronoi_volume_A3": 14.2}, "nearest_atom_to_that_site_now_A": 2.29, "Ag_to_that_A": 2.55, "over_the_lowest_form_eV": {"r²SCAN": 1.53}}, {"form": "G", "Ag": {"height_A": -0.68, "neighbours_A": {"N": [2.29], "Si": [2.58], "Ru": [2.65, 2.8, 2.82, 2.83, 2.84, 2.89, 2.89, 2.92]}, "next_atom_beyond_those_A": 3.32, "Voronoi_volume_A3": 17.1, "from_the_nearest_Ru_site_A": 0.29, "Bader_charge_e": 0.1}, "emptiest_Ru_site_before_it_was_emptied": {"height_A": -0.98, "neighbours_A": {"N": [2.15], "Ru": [2.56, 2.62, 2.62, 2.63, 2.64, 2.69, 2.7, 2.82, 2.82]}, "next_atom_beyond_those_A": 3.19, "Voronoi_volume_A3": 14.2}, "nearest_atom_to_that_site_now_A": 2.29, "Ag_to_that_A": 2.49, "over_the_lowest_form_eV": {"r²SCAN": 1.62}}], "lowest_form_over_the_lowest_state_of_Ag_here_eV": {"r²SCAN": 0.86, "PBEsol": 1.03, "RPBE": 0.72}, "main_hops": [{"hop": 1, "between_forms": ["D", "G"], "atoms_that_move_A": [["Ag", 2.48]], "Ag_at_the_top": {"height_A": -0.76, "neighbours_A": {"N": [2.07]}, "next_atom_beyond_those_A": 2.52, "Voronoi_volume_A3": 18.9, "Bader_charge_e": 0.21}, "top_over_its_two_ends_eV": {"r²SCAN": [1.19, 0.6]}, "top_over_the_lowest_form_eV": {"r²SCAN": 2.22}}, {"hop": 2, "between_forms": ["E", "F"], "atoms_that_move_A": [["Ru", 2.69]], "Ru_at_the_top": {"height_A": -0.84, "neighbours_A": {"Si": [2.32], "Ru": [2.48, 2.5, 2.8], "Ag": [2.54], "N": [2.67]}, "next_atom_beyond_those_A": 3.06, "Voronoi_volume_A3": 16.5, "Bader_charge_e": -0.24}, "top_over_its_two_ends_eV": {"r²SCAN": [1.58, 1.51]}, "top_over_the_lowest_form_eV": {"r²SCAN": 3.04}}], "lowest_route_along_[2-1-10]": {"hops_in_a_repeat": 21, "repeat_A": {"[2-1-10]": 6.76, "[01-10]": 11.71}, "highest_hop": 2, "migration_barrier_eV": {"r²SCAN": 3.04, "PBEsol": 2.99, "RPBE": 2.94}}, "lowest_route_along_[01-10]": {"hops_in_a_repeat": 21, "repeat_A": {"[2-1-10]": 6.76, "[01-10]": 11.71}, "highest_hop": 2, "migration_barrier_eV": {"r²SCAN": 3.04, "PBEsol": 2.99, "RPBE": 2.94}}}, {"defect": "Ag as an interstitial, or on a site beside an interstitial Ru atom", "not_calculated": "The learned potential put this defect's forms, and any routes that it found, over 1 eV above another's."}], "result": {"in the perfect crystal": {"carried_in_r²SCAN_by": "Ag in place of Ru, with one Ru vacancy", "activation_energy_eV": {"r²SCAN": 4.79, "PBEsol": 5.11, "RPBE": 4.45}}, "along [2-1-10]": {"carried_in_r²SCAN_by": "Ag in place of Ru, with one Ru vacancy", "activation_energy_eV": {"r²SCAN": 3.9, "PBEsol": 4.02, "RPBE": 3.66}}, "along [01-10]": {"carried_in_r²SCAN_by": "Ag in place of Ru, with one Ru vacancy", "activation_energy_eV": {"r²SCAN": 3.9, "PBEsol": 4.02, "RPBE": 3.66}}, "segregation_energy_eV_negative_if_bound": {"r²SCAN": -1.55, "PBEsol": -1.48, "RPBE": -1.47}, "easiest_top_over_the_lowest_state_in_the_perfect_crystal_eV": {"r²SCAN": 2.35, "PBEsol": 2.55, "RPBE": 2.19}, "easiest_direction_less_the_perfect_crystal_eV": {"r²SCAN": -0.89, "PBEsol": -1.08, "RPBE": -0.79}, "agreement": "The methods agree on the sign. In r²SCAN, PBEsol and RPBE the activation energy is lower along the interface. They span 0.29 eV, or 27% of the largest.", "with_the_segregation_energy_counted": {"about": "That difference plus the segregation energy is the change in the activation energy of the flux of Ag, while it's dilute and in equilibrium with the perfect crystal. A strongly bound one soon fills its sites, and then gains less.", "easiest_direction_less_the_perfect_crystal_eV": {"r²SCAN": -2.44, "PBEsol": -2.56, "RPBE": -2.26}, "agreement": "The methods agree on the sign. In r²SCAN, PBEsol and RPBE that flux has a lower activation energy along the interface. They span 0.30 eV, or 12% of the largest."}, "log10_rates": {"about": "The common logarithm of (kT/h) exp(−E/kT), per second, with that activation energy as E. The prefactor is assumed, and entropies and correlation are left out, so it may be off by a few powers of ten.", "at_100_C": {"easiest direction": {"r²SCAN": -39.8, "PBEsol": -41.4, "RPBE": -36.5, "spread": 4.9}, "perfect crystal": {"r²SCAN": -51.8, "PBEsol": -56.1, "RPBE": -47.2, "spread": 8.9}}, "at_400_C": {"easiest direction": {"r²SCAN": -16.1, "PBEsol": -17.0, "RPBE": -14.3, "spread": 2.7}, "perfect crystal": {"r²SCAN": -22.7, "PBEsol": -25.1, "RPBE": -20.2, "spread": 4.9}}}}, "structures": {"of": "Ag in place of Ru, with one Ru vacancy, at the interface, relaxed in r²SCAN", "cell_A": [[13.5215, 0.0, 0.0], [-6.7608, 11.71, 0.0], [0.0, 0.0, 24.551]], "interface_at_z_A": 12.28, "symbols": "Si Si Si N N N N Si Si Si N N N N Si Si Si N N N N Si Si Si N N N N Si Si Si N N N N Si Si Si N N N N Ru Ru Ru Ru Ru Ru Ru Ru Ru Ru Ru Ru Ru Ru Ru Ru Ru Ru Ru Ru Ru Ru Ru Ru Ru Si Si Si N N N N Si Si Si N N N N Si Si Si N N N N Si Si Si N N N N Si Si Si N N N N Si Si Si N N N N Si Si Si N N N N Si Si Si N N N N Si Si Si N N N N Si Si Si N N N N Si Si Si N N N N Si Si Si N N N N Si Si Si N N N N Si Si Si N N N N Si Si Si N N N N Si Si Si N N N N Si Si Si N N N N Si Si Si N N N N Ru Ru Ru Ru Ru Ru Ru Ru Ru Ru Ru Ru Ru Ru Ru Ru Ru Ru Ru Ru Ru Ru Ru Ru Ru Ru Ru Ru Ru Ru Ru Ru Ru Ru Ru Ru Ru Ru Ru Ru Ru Ru Ru Ru Ru Ru Ru Ru Ru Ru Ru Ru Ru Ru Ru Ru Ru Ru Ru Ru Ru Ru Ru Ru Ru Ru Ru Ru Ru Ru Ru Ru Ru Ru Ru Ru Ru Ru Ru Ru Ru Ru Ru Ru Ru Ru Ru Ru Ru Ru Ru Ru Ru Ru Ru Ru Ru Ru Ru Ru Ru Ru Ru Ru Ru Ru Ru Ru Ru Ru Ru Ru Ru Ru Ru Ru Ru Ru Ru Ru Ru Ru Ru Ag", "lowest_form_A": [[5.56, 6.4, 21.94], [5.19, 9.4, 21.88], [2.72, 7.6, 21.95], [4.49, 7.79, 22.01], [11.28, 1.07, 21.82], [6.95, 1.43, 21.82], [2.04, 9.21, 21.82], [-1.22, 10.32, 21.88], [5.22, 1.65, 21.95], [-4.0, 11.5, 21.94], [4.5, 0.03, 22.01], [4.53, 5.0, 21.82], [0.17, 5.33, 21.82], [2.06, 1.39, 21.82], [-1.19, 2.46, 21.95], [-1.56, 5.52, 21.94], [9.54, 3.7, 21.88], [-2.23, 3.9, 22.01], [-2.26, 8.89, 21.8], [6.95, 9.22, 21.8], [8.83, 5.32, 21.8], [7.97, 1.47, 23.22], [1.5, 10.07, 23.22], [10.8, 0.17, 23.22], [9.01, 0.0, 23.22], [2.04, 6.82, 23.37], [6.61, 6.43, 23.38], [4.72, 10.33, 23.2], [1.08, 5.34, 23.28], [1.6, 2.17, 23.28], [4.08, 4.2, 23.28], [2.25, 3.9, 23.21], [-4.5, 10.58, 23.38], [-0.18, 10.26, 23.2], [4.88, 2.63, 23.37], [7.9, 9.18, 23.23], [8.38, 6.16, 23.23], [-2.76, 8.08, 23.23], [-4.51, 7.81, 23.18], [8.97, 2.83, 23.2], [-0.17, 2.26, 23.37], [-2.11, 6.41, 23.38], [4.95, 10.17, 0.68], [10.39, 0.82, 0.84], [9.0, 3.11, 0.68], [7.59, 5.4, 0.71], [6.31, 7.77, 0.62], [-5.88, 10.24, 0.71], [-0.46, 0.89, 0.66], [-1.81, 3.14, 0.74], [-3.13, 5.49, 0.62], [-4.51, 7.81, 0.79], [-3.19, 10.16, 0.62], [2.24, 0.79, 0.64], [0.85, 3.18, 0.82], [-0.44, 5.47, 0.64], [-1.72, 7.78, 0.71], [-0.43, 10.15, 0.68], [4.94, 0.76, 0.74], [3.58, 3.05, 0.82], [2.33, 5.48, 0.82], [1.0, 7.76, 0.66], [2.27, 10.11, 0.84], [7.61, 0.78, 0.84], [6.22, 3.07, 0.66], [4.96, 5.45, 0.64], [3.63, 7.81, 0.74], [5.62, 6.38, 13.28], [5.32, 9.52, 13.32], [2.86, 7.56, 13.32], [4.63, 7.88, 13.36], [11.34, 1.21, 13.33], [6.82, 1.39, 13.31], [2.11, 9.12, 13.27], [-1.18, 10.15, 13.3], [5.12, 1.55, 13.32], [-4.05, 11.45, 13.29], [-2.26, 11.56, 13.35], [4.51, 5.02, 13.22], [0.15, 5.29, 13.22], [2.1, 1.39, 13.23], [-1.2, 2.62, 13.34], [-1.58, 5.59, 13.28], [9.38, 3.72, 13.31], [11.15, 3.97, 13.36], [-2.17, 8.75, 13.22], [7.02, 9.36, 13.23], [8.68, 5.28, 13.23], [7.92, 1.39, 14.61], [1.59, 10.07, 14.6], [10.78, 0.26, 14.62], [9.02, -0.0, 14.52], [2.26, 6.71, 14.72], [6.56, 6.38, 14.74], [4.75, 10.36, 14.71], [1.2, 5.3, 14.62], [1.58, 2.3, 14.62], [3.99, 4.11, 14.62], [2.26, 3.91, 14.52], [-4.51, 10.65, 14.75], [-0.16, 10.23, 14.69], [4.67, 2.49, 14.72], [8.0, 9.24, 14.65], [8.28, 6.2, 14.64], [-2.76, 7.96, 14.64], [-4.51, 7.8, 14.59], [8.94, 2.83, 14.71], [-0.17, 2.52, 14.73], [-2.04, 6.38, 14.75], [5.54, 6.38, 16.14], [5.23, 9.43, 16.12], [2.74, 7.62, 16.14], [4.5, 7.82, 16.11], [11.27, 1.05, 16.11], [6.98, 1.42, 16.11], [2.04, 9.24, 16.09], [-1.2, 10.27, 16.11], [5.23, 1.62, 16.14], [-4.0, 11.53, 16.15], [4.52, 0.0, 16.11], [4.51, 4.94, 16.09], [0.23, 5.34, 16.1], [2.03, 1.43, 16.1], [-1.2, 2.47, 16.15], [-1.53, 5.5, 16.14], [9.5, 3.71, 16.12], [11.27, 3.89, 16.11], [-2.24, 8.84, 16.09], [6.98, 9.24, 16.09], [8.78, 5.33, 16.09], [7.97, 1.42, 17.53], [1.54, 10.09, 17.53], [10.77, 0.19, 17.54], [9.02, 0.0, 17.52], [2.24, 6.77, 17.58], [6.53, 6.36, 17.58], [4.74, 10.29, 17.55], [1.21, 5.33, 17.54], [1.54, 2.29, 17.54], [4.01, 4.09, 17.54], [2.26, 3.9, 17.52], [-4.52, 10.68, 17.58], [-0.22, 10.26, 17.55], [4.74, 2.48, 17.58], [7.98, 9.24, 17.53], [8.3, 6.19, 17.53], [-2.75, 7.99, 17.53], [-4.51, 7.81, 17.52], [9.0, 2.86, 17.56], [-0.22, 2.46, 17.58], [-2.01, 6.38, 17.58], [5.55, 6.38, 19.02], [5.22, 9.42, 18.99], [2.75, 7.62, 19.02], [4.51, 7.8, 19.03], [11.29, 1.03, 18.98], [6.98, 1.45, 18.98], [2.01, 9.23, 18.97], [-1.21, 10.28, 18.98], [5.22, 1.62, 19.02], [-4.01, 11.52, 19.02], [4.51, 0.0, 19.03], [4.52, 4.94, 18.98], [0.22, 5.35, 18.98], [2.02, 1.42, 18.98], [-1.21, 2.48, 19.03], [-1.54, 5.52, 19.02], [9.51, 3.71, 18.99], [-2.25, 3.9, 19.03], [-2.24, 8.84, 18.97], [6.98, 9.25, 18.97], [8.78, 5.32, 18.97], [7.98, 1.44, 20.41], [1.53, 10.09, 20.4], [10.78, 0.18, 20.41], [9.01, 0.0, 20.44], [2.24, 6.76, 20.47], [6.54, 6.37, 20.47], [4.73, 10.27, 20.42], [1.21, 5.33, 20.42], [1.54, 2.29, 20.42], [4.01, 4.1, 20.42], [2.25, 3.9, 20.44], [-4.51, 10.67, 20.47], [-0.23, 10.28, 20.42], [4.74, 2.49, 20.47], [7.98, 9.24, 20.4], [8.3, 6.2, 20.4], [-2.75, 7.99, 20.4], [-4.51, 7.81, 20.42], [9.02, 2.87, 20.42], [-0.22, 2.46, 20.47], [-2.03, 6.38, 20.47], [3.63, 10.94, 2.87], [8.99, 1.58, 2.86], [7.65, 3.89, 2.76], [6.31, 6.27, 2.84], [4.98, 8.6, 2.73], [6.3, 10.95, 2.76], [11.74, 1.58, 2.79], [10.34, 3.92, 2.74], [9.01, 6.2, 2.76], [7.62, 8.62, 2.76], [-4.49, 10.92, 2.85], [0.91, 1.54, 2.78], [-0.49, 3.94, 2.81], [-1.82, 6.24, 2.84], [-3.12, 8.61, 2.76], [-1.8, 10.9, 2.74], [3.6, 1.51, 2.81], [2.25, 3.91, 2.82], [0.88, 6.25, 2.78], [-0.43, 8.59, 2.76], [0.9, 10.9, 2.87], [6.29, 1.57, 2.79], [4.97, 3.92, 2.78], [3.66, 6.27, 2.81], [2.26, 8.56, 2.78], [4.97, 10.14, 4.92], [10.37, 0.8, 4.95], [9.01, 3.15, 4.92], [7.67, 5.46, 4.9], [6.3, 7.82, 4.92], [7.65, 10.15, 4.91], [-0.46, 0.78, 4.94], [11.71, 3.12, 4.93], [10.36, 5.46, 4.92], [-4.51, 7.81, 4.9], [-3.14, 10.15, 4.92], [2.25, 0.78, 4.92], [0.88, 3.12, 4.93], [-0.46, 5.47, 4.91], [-1.8, 7.82, 4.9], [-0.47, 10.14, 4.93], [4.96, 0.77, 4.96], [3.62, 3.12, 4.93], [2.25, 5.48, 4.93], [0.9, 7.81, 4.94], [2.26, 10.14, 4.94], [7.64, 0.78, 4.95], [6.31, 3.12, 4.92], [4.96, 5.46, 4.91], [3.61, 7.82, 4.95], [3.6, 10.93, 7.09], [9.02, 1.57, 7.08], [7.67, 3.91, 7.07], [6.31, 6.24, 7.08], [4.94, 8.6, 7.08], [6.3, 10.93, 7.07], [11.73, 1.56, 7.09], [10.37, 3.9, 7.08], [9.02, 6.27, 7.04], [7.67, 8.58, 7.05], [-4.52, 10.93, 7.08], [0.9, 1.57, 7.1], [-0.44, 3.89, 7.09], [-1.8, 6.26, 7.08], [-3.17, 8.59, 7.05], [-1.79, 10.94, 7.08], [3.61, 1.58, 7.11], [2.25, 3.91, 7.04], [0.91, 6.25, 7.1], [-0.46, 8.61, 7.07], [0.89, 10.93, 7.1], [6.32, 1.58, 7.1], [4.95, 3.9, 7.09], [3.58, 6.24, 7.1], [2.24, 8.58, 7.09], [4.94, 10.17, 9.2], [10.36, 0.76, 9.18], [9.01, 3.14, 9.2], [7.72, 5.47, 9.14], [6.32, 7.82, 9.14], [7.62, 10.11, 9.16], [-0.44, 0.75, 9.26], [-1.75, 3.09, 9.21], [10.35, 5.48, 9.15], [-4.51, 7.81, 9.23], [-3.16, 10.14, 9.15], [2.25, 0.8, 9.17], [0.9, 3.09, 9.27], [-0.43, 5.45, 9.16], [-1.83, 7.87, 9.16], [-0.41, 10.17, 9.23], [4.98, 0.85, 9.23], [3.64, 3.14, 9.27], [2.22, 5.48, 9.27], [0.84, 7.8, 9.24], [2.22, 10.14, 9.18], [7.68, 0.75, 9.22], [6.32, 3.16, 9.24], [4.93, 5.45, 9.16], [3.54, 7.78, 9.22], [9.03, 1.65, 11.24], [7.7, 4.0, 11.31], [6.35, 6.27, 11.11], [4.92, 8.45, 11.22], [6.41, 10.87, 11.35], [11.7, 1.44, 11.29], [10.49, 3.91, 11.21], [9.03, 6.19, 11.3], [7.59, 8.59, 11.3], [-4.51, 10.88, 11.12], [0.98, 1.51, 11.36], [-0.36, 3.86, 11.38], [-1.84, 6.28, 11.11], [-3.12, 8.64, 11.3], [-1.88, 11.03, 11.22], [3.57, 1.66, 11.39], [2.25, 3.9, 11.27], [0.81, 6.21, 11.36], [-0.56, 8.54, 11.35], [6.47, 1.62, 11.28], [4.98, 3.97, 11.36], [3.52, 6.19, 11.38], [2.07, 8.61, 11.27], [3.48, 10.88, 11.58]], "top_of_the_easiest_route_A": [[5.56, 6.4, 21.94], [5.19, 9.4, 21.88], [2.72, 7.6, 21.95], [4.49, 7.79, 22.01], [11.28, 1.07, 21.82], [6.95, 1.43, 21.82], [2.04, 9.21, 21.82], [-1.22, 10.32, 21.88], [5.22, 1.65, 21.95], [-4.0, 11.5, 21.94], [4.5, 0.03, 22.01], [4.53, 5.0, 21.82], [0.17, 5.33, 21.82], [2.06, 1.39, 21.82], [-1.19, 2.46, 21.95], [-1.56, 5.52, 21.94], [9.54, 3.7, 21.88], [-2.23, 3.9, 22.01], [-2.26, 8.89, 21.8], [6.95, 9.22, 21.8], [8.83, 5.32, 21.8], [7.97, 1.47, 23.22], [1.5, 10.07, 23.22], [10.8, 0.17, 23.22], [9.01, 0.0, 23.22], [2.04, 6.82, 23.37], [6.61, 6.43, 23.38], [4.72, 10.33, 23.2], [1.08, 5.34, 23.28], [1.6, 2.17, 23.28], [4.08, 4.2, 23.28], [2.25, 3.9, 23.21], [-4.5, 10.58, 23.38], [-0.18, 10.26, 23.2], [4.88, 2.63, 23.37], [7.9, 9.18, 23.23], [8.38, 6.16, 23.23], [-2.76, 8.08, 23.23], [-4.51, 7.81, 23.18], [8.97, 2.83, 23.2], [-0.17, 2.26, 23.37], [-2.11, 6.41, 23.38], [4.95, 10.17, 0.68], [10.39, 0.82, 0.84], [9.0, 3.11, 0.68], [7.59, 5.4, 0.71], [6.31, 7.77, 0.62], [-5.88, 10.24, 0.71], [-0.46, 0.89, 0.66], [-1.81, 3.14, 0.74], [-3.13, 5.49, 0.62], [-4.51, 7.81, 0.79], [-3.19, 10.16, 0.62], [2.24, 0.79, 0.64], [0.85, 3.18, 0.82], [-0.44, 5.47, 0.64], [-1.72, 7.78, 0.71], [-0.43, 10.15, 0.68], [4.94, 0.76, 0.74], [3.58, 3.05, 0.82], [2.33, 5.48, 0.82], [1.0, 7.76, 0.66], [2.27, 10.11, 0.84], [7.61, 0.78, 0.84], [6.22, 3.07, 0.66], [4.96, 5.45, 0.64], [3.63, 7.81, 0.74], [5.64, 6.42, 13.22], [5.28, 9.5, 13.31], [2.81, 7.52, 13.32], [4.57, 7.86, 13.32], [11.32, 1.18, 13.33], [6.83, 1.36, 13.33], [2.1, 9.08, 13.32], [-1.17, 10.15, 13.31], [5.12, 1.53, 13.32], [-4.07, 11.42, 13.26], [-2.26, 11.55, 13.35], [4.56, 5.04, 13.17], [0.16, 5.26, 13.22], [2.11, 1.37, 13.22], [-1.2, 2.58, 13.33], [-1.58, 5.56, 13.27], [9.39, 3.59, 13.32], [11.14, 3.94, 13.36], [-2.18, 8.77, 13.23], [6.96, 9.23, 13.15], [8.51, 5.06, 13.31], [7.92, 1.34, 14.64], [1.58, 10.03, 14.63], [10.76, 0.23, 14.63], [9.01, -0.04, 14.55], [2.25, 6.67, 14.73], [6.53, 6.38, 14.73], [4.74, 10.34, 14.7], [1.2, 5.27, 14.62], [1.58, 2.28, 14.61], [4.02, 4.11, 14.58], [2.28, 3.89, 14.49], [-4.55, 10.6, 14.71], [-0.17, 10.21, 14.7], [4.68, 2.48, 14.71], [7.96, 9.18, 14.58], [8.24, 6.11, 14.65], [-2.77, 7.94, 14.63], [-4.53, 7.72, 14.53], [8.98, 2.73, 14.75], [-0.16, 2.51, 14.72], [-2.05, 6.36, 14.73], [5.52, 6.37, 16.13], [5.22, 9.41, 16.11], [2.74, 7.59, 16.14], [4.49, 7.8, 16.1], [11.28, 1.03, 16.11], [6.96, 1.39, 16.12], [2.02, 9.2, 16.11], [-1.22, 10.25, 16.11], [5.21, 1.6, 16.13], [-4.03, 11.5, 16.12], [4.5, -0.02, 16.09], [4.51, 4.92, 16.08], [0.22, 5.31, 16.09], [2.02, 1.41, 16.08], [-1.2, 2.45, 16.14], [-1.54, 5.48, 16.14], [9.5, 3.67, 16.13], [11.26, 3.87, 16.11], [-2.26, 8.82, 16.08], [6.98, 9.21, 16.07], [8.76, 5.28, 16.1], [7.96, 1.4, 17.55], [1.53, 10.07, 17.53], [10.77, 0.18, 17.54], [9.01, -0.02, 17.53], [2.24, 6.75, 17.58], [6.52, 6.35, 17.57], [4.74, 10.27, 17.55], [1.21, 5.31, 17.54], [1.54, 2.27, 17.53], [4.01, 4.08, 17.52], [2.25, 3.88, 17.51], [-4.53, 10.66, 17.56], [-0.23, 10.24, 17.55], [4.74, 2.47, 17.57], [7.97, 9.21, 17.51], [8.29, 6.17, 17.53], [-2.76, 7.97, 17.52], [-4.51, 7.78, 17.5], [8.99, 2.84, 17.57], [-0.22, 2.44, 17.58], [-2.02, 6.36, 17.57], [5.54, 6.37, 19.02], [5.22, 9.41, 18.99], [2.74, 7.6, 19.02], [4.5, 7.79, 19.03], [11.28, 1.02, 18.98], [6.98, 1.44, 18.98], [2.01, 9.21, 18.98], [-1.22, 10.27, 18.98], [5.21, 1.61, 19.02], [-4.02, 11.51, 19.01], [4.5, -0.01, 19.02], [4.52, 4.93, 18.97], [0.22, 5.34, 18.98], [2.01, 1.41, 18.98], [-1.21, 2.46, 19.02], [-1.54, 5.51, 19.02], [9.51, 3.7, 18.99], [-2.25, 3.89, 19.03], [-2.25, 8.83, 18.96], [6.98, 9.24, 18.96], [8.77, 5.31, 18.97], [7.97, 1.43, 20.41], [1.52, 10.09, 20.4], [10.78, 0.18, 20.41], [9.01, -0.01, 20.44], [2.24, 6.76, 20.47], [6.54, 6.37, 20.46], [4.73, 10.27, 20.42], [1.21, 5.33, 20.42], [1.54, 2.28, 20.41], [4.01, 4.09, 20.42], [2.25, 3.9, 20.44], [-4.51, 10.66, 20.46], [-0.24, 10.28, 20.42], [4.73, 2.48, 20.47], [7.97, 9.23, 20.39], [8.29, 6.19, 20.4], [-2.76, 7.99, 20.4], [-4.51, 7.8, 20.41], [9.02, 2.86, 20.43], [-0.22, 2.46, 20.47], [-2.03, 6.38, 20.46], [3.64, 10.95, 2.86], [8.99, 1.6, 2.87], [7.66, 3.9, 2.77], [6.32, 6.28, 2.85], [4.99, 8.61, 2.74], [6.3, 10.95, 2.76], [11.74, 1.58, 2.79], [10.34, 3.92, 2.74], [9.01, 6.21, 2.77], [7.63, 8.62, 2.77], [-4.48, 10.92, 2.84], [0.92, 1.55, 2.78], [-0.49, 3.94, 2.81], [-1.83, 6.24, 2.85], [-3.12, 8.61, 2.76], [-1.8, 10.9, 2.74], [3.6, 1.52, 2.81], [2.26, 3.91, 2.82], [0.88, 6.25, 2.78], [-0.43, 8.59, 2.76], [0.9, 10.91, 2.86], [6.29, 1.58, 2.79], [4.97, 3.93, 2.78], [3.66, 6.27, 2.81], [2.26, 8.57, 2.79], [4.97, 10.15, 4.93], [10.37, 0.81, 4.94], [9.02, 3.16, 4.95], [7.67, 5.48, 4.93], [6.3, 7.83, 4.94], [7.66, 10.16, 4.9], [-0.45, 0.8, 4.92], [11.71, 3.13, 4.94], [10.36, 5.47, 4.93], [-4.5, 7.81, 4.93], [-3.14, 10.16, 4.93], [2.26, 0.79, 4.91], [0.89, 3.13, 4.92], [-0.45, 5.48, 4.91], [-1.8, 7.83, 4.92], [-0.46, 10.15, 4.92], [4.97, 0.79, 4.94], [3.63, 3.13, 4.93], [2.26, 5.49, 4.93], [0.9, 7.82, 4.92], [2.26, 10.15, 4.93], [7.65, 0.8, 4.94], [6.31, 3.14, 4.94], [4.96, 5.47, 4.91], [3.61, 7.82, 4.94], [3.61, 10.95, 7.1], [9.03, 1.6, 7.11], [7.68, 3.94, 7.08], [6.32, 6.26, 7.1], [4.93, 8.62, 7.06], [6.31, 10.94, 7.06], [11.74, 1.56, 7.1], [10.38, 3.9, 7.08], [9.01, 6.27, 7.09], [7.68, 8.6, 7.06], [-4.5, 10.95, 7.07], [0.91, 1.58, 7.09], [-0.43, 3.89, 7.09], [-1.79, 6.27, 7.09], [-3.16, 8.61, 7.05], [-1.78, 10.97, 7.07], [3.62, 1.6, 7.09], [2.26, 3.92, 7.04], [0.92, 6.26, 7.08], [-0.45, 8.62, 7.07], [0.91, 10.96, 7.08], [6.33, 1.62, 7.1], [4.97, 3.94, 7.11], [3.6, 6.25, 7.1], [2.23, 8.6, 7.08], [4.97, 10.19, 9.22], [10.38, 0.8, 9.23], [9.02, 3.18, 9.25], [7.66, 5.59, 9.26], [6.32, 7.83, 9.11], [7.62, 10.11, 9.12], [-0.4, 0.73, 9.25], [-1.72, 3.08, 9.22], [10.36, 5.47, 9.16], [-4.55, 7.83, 9.26], [-3.14, 10.17, 9.14], [2.27, 0.83, 9.16], [0.91, 3.09, 9.26], [-0.4, 5.45, 9.14], [-1.82, 7.88, 9.15], [-0.42, 10.19, 9.21], [4.99, 0.88, 9.21], [3.64, 3.16, 9.25], [2.24, 5.49, 9.25], [0.86, 7.82, 9.24], [2.24, 10.17, 9.21], [7.68, 0.84, 9.22], [6.34, 3.21, 9.26], [4.99, 5.5, 9.22], [3.52, 7.78, 9.2], [3.57, 10.92, 11.27], [9.05, 1.61, 11.3], [7.68, 4.09, 11.4], [4.81, 8.51, 11.17], [6.42, 10.71, 11.38], [11.78, 1.38, 11.29], [10.57, 3.89, 11.24], [6.91, 7.18, 11.43], [-4.53, 10.86, 11.07], [1.0, 1.51, 11.36], [-0.32, 3.9, 11.38], [-1.72, 6.28, 11.09], [-3.05, 8.72, 11.31], [-1.84, 11.07, 11.22], [3.6, 1.68, 11.36], [2.26, 3.9, 11.25], [0.85, 6.22, 11.35], [-0.53, 8.59, 11.3], [0.96, 11.04, 11.27], [6.47, 1.7, 11.3], [4.97, 3.98, 11.36], [3.51, 6.18, 11.38], [2.12, 8.68, 11.28], [9.29, 6.33, 11.69]]}, "run_times": ["search for forms and paths on the learned potential PET-MAD, 16 runs (95 to 318 atoms): 2 to 2,377 s each on 8 vCPUs (AMD EPYC, Intel Xeon).", "search for forms and paths on the learned potential PET-MAD, 2 runs (317 to 319 atoms): 8,316 to 27,196 s each on 16 vCPUs (AMD EPYC, Intel Xeon).", "force constants on the learned potential PET-MAD, from which DFT's optimiser starts, 11 runs (317 to 318 atoms): 128 to 971 s each on 8 vCPUs (AMD EPYC, Intel Xeon).", "r²SCAN relaxations of forms, paths and saddles in the DFT code, 13 runs (317 to 318 atoms): 14 to 162 s each on one H100.", "r²SCAN single point, with a search for lower electronic states, in the DFT code, 10 runs (317 to 318 atoms): 108 to 171 s each on one H100.", "PBEsol stresses of the perfect crystal, for its lattice, in the DFT code (2 atoms): 13 s on 16 vCPUs (AMD EPYC).", "PBEsol single point, with a search for lower electronic states, in the DFT code, 4 runs (317 to 318 atoms): 55 to 61 s each on one H100.", "RPBE stresses of the perfect crystal, for its lattice, in the DFT code (2 atoms): 13 s on 16 vCPUs (AMD EPYC).", "RPBE single point, with a search for lower electronic states, in the DFT code, 4 runs (317 to 318 atoms): 61 to 75 s each on one H100.", "r²SCAN single point, with a search for lower electronic states, in the DFT code (318 atoms): 100 s on one H200.", "PBEsol single point, with a search for lower electronic states, in the DFT code (318 atoms): 60 s on one H200.", "RPBE single point, with a search for lower electronic states, in the DFT code (318 atoms): 60 s on one H200.", "r²SCAN relaxations of forms, paths and saddles in the DFT code, 7 runs (95 to 96 atoms): 205 to 790 s each on 8 vCPUs (AMD EPYC 9755).", "r²SCAN single point, with a search for lower electronic states, in the DFT code, 8 runs (95 to 96 atoms): 584 to 2,153 s each on 8 vCPUs (AMD EPYC, AMD EPYC 9755, Intel Xeon).", "PBEsol single point, with a search for lower electronic states, in the DFT code, 5 runs (95 to 96 atoms): 355 to 588 s each on 8 vCPUs (AMD EPYC, AMD EPYC 9755, Intel Xeon).", "RPBE single point, with a search for lower electronic states, in the DFT code, 5 runs (95 to 96 atoms): 338 to 776 s each on 8 vCPUs (AMD EPYC, Intel Xeon)."]}